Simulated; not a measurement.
{"formula": "Cs5Pb2S4", "space_group": "C2/m", "property": "Bader charges", "method": {"name": "r²SCAN+rVV10, with Bader's analysis of the density", "program": "our DFT code", "known_error": "In our tests on over 100 crystals, our DFT code's and VASP's mean charges of an element differed by 0.01 e in the median, and by about 0.3 e at most, in perchlorates, where our DFT code's match a calculation with all the electrons."}, "notes": ["A Bader charge is not an oxidation state: in a salt it's usually smaller, and in an alloy it also counts how the atoms share the space.", "Our own script averages the atoms' charges, and gives any maximum of the density on a bond between two like atoms of a non-metal or metalloid to those atoms.", "Electrons between the atoms, as in an electride, count as an atom's unless the density has a maximum there.", "The values leave out spin–orbit coupling."], "caution": "The crystal's structure or ground state is in some doubt; see the notes after the results.", "structure": {"cell": {"a": 18.253, "b": 5.023, "c": 10.14, "beta": 114.02}, "sites": [["Cs", "2a", 0, 0, 0], ["Cs", "4i", 0.2275, 0, 0.1158], ["Cs", "4i", 0.3737, 0, 0.5918], ["Pb", "4i", 0.0652, 0, 0.6884], ["S", "4i", 0.1987, 0, 0.6529], ["S", "4i", 0.4192, 0, 0.1573]], "relaxed_in": "r²SCAN+rVV10", "starting_structure": "a calculated one from the Alexandria database"}, "values": {"mean_charges_e": {"Cs": 0.76, "Pb": 0.52, "S": -1.21}, "mean_basin_volumes_Å3": {"Cs": 39.5, "Pb": 34.3, "S": 38.0}}, "ground_state": {"method": "r²SCAN+rVV10", "program": "our DFT code", "energy_above_hull_meV_per_atom": 77, "magnetic_order": "none"}, "notes_on_the_results": {"notes": ["The remaining notes are on the crystal's structure and ground state.", "The crystal's relaxation moved far from the starting structure."]}, "run_times": {"this_property": ["Our DFT code, r²SCAN+rVV10 single point with Bader charges (11 atoms, 200 k-points): 10 s on 16 vCPUs (AMD EPYC)."]}}